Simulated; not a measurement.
{"material": "amorphous Al₃O₃N", "defect": "interstitial Al", "method": "These results are calculated by density functional theory, in the hybrid HSE06 unless a key names another functional. The film is modelled by 6 periodic cells, with no surface, which were chosen from 12 for a low energy and a wide gap. First the learned potential PET-MAD-S 1.6 quenched them from the melt at about 60 K/ps, with springs to keep hot anions from pairing. r²SCAN then aged each by keeping whichever of over 100 local disturbances lowered it, and r²SCAN+rVV10 relaxed it to zero stress. Plain r²SCAN then relaxed its atoms once more. Each site is a random hollow of a cell. The film only relaxes about the defect, and isn't melted or annealed with it. The search can move the defect by a bond or more, and to another place at each charge. Our plane-wave PAW DFT code relaxed each charge at fixed volume and spin, first in r²SCAN (500 eV) from distorted starts and from the neighbouring charges' structures, and then in HSE06 (450 eV) from the best of those, at the k-point (¼, ¼, ¼), with Γ too for the band edges. Spin–orbit coupling and zero-point motion are left out. Charged cells have Kumagai and Oba's correction, and vertical levels that of Gake et al., both in our own code, with the film's dielectric constants from perturbation theory in r²SCAN, at Γ in one to three of its cells.", "known_error": "In our tests, mostly on vacancies, H and main-group guests in oxides and nitrides, a site's thermodynamic level in HSE06 moved by 0.05 eV in VASP at the same structures (root mean square), by 0.2 in a cell four times as large, and by 0.2 with 60% more starts, which moved a mean of six sites by 0.1. Most hardly moved, and a few by 1 eV or more. Those starts moved HSE06's vertical levels by 0.4 eV, and formation energies in both HSE06 and r²SCAN by 0.2, apart from two sites in Si₃N₄. Where we compared them, HSE06's gaps of such cells lay from about 1.5 eV under measured ones (SiO₂ and AlN) to about 1 over (Nb₂O₅), so whether a level near an edge is in a real film's gap isn't settled.", "check_against_measurements": "We found no measured level of an identified defect in an amorphous nitride. In HSE06, eleven vertical levels in amorphous oxides were 0.9 eV from measured absorption, photoemission and detrapping energies (root mean square), which misses our bar of 0.6, though an absorption also has the attraction that these leave out. The error in a change was 1.2 eV, against 2.1 for predicting none. HSE06's thermodynamic levels in two silicate glasses failed against redox potentials in melts: under 80% of pairs were in order, and changes were worse than predicting none. A melt compensates each charge and these cells don't, and the errors follow the defect's charge, by about 1 eV for each unit.", "definitions": "A level is the Fermi level at which two relaxed charges are equal in energy, whatever barrier lies between them. A vertical level keeps the atoms of its first charge, and has no attraction between electron and hole. Each method's edges are its own highest filled and lowest empty levels of the same cell with nothing added. They can be tail states, and they and the film's own traps can lie on the miscoordinated atoms that a fast quench leaves. U is the level at which a charge gains an electron less that at which it loses one. It is given only at sites where every carrier is on or beside the defect, so its mean needn't be the difference of the mean levels. A carrier counts as spread if under about half of it lies in a sphere of 15 atoms' volume. So small a cell can't hold a shallow, hydrogen-like state. A state with no unpaired electron is spin-restricted. Each method has its own state of each charge, which is the lowest that it found, except that one with a spread carrier has to be 0.7 eV lower to count, and one with a carrier trapped elsewhere 0.5 eV. Charges that weren't tried can be lower, as the film itself can trap further carriers. A bond is any contact within 0.45 Å of the covalent radii's sum that no third atom bridges at over 80°. Formation energies have the Fermi level at the method's own valence edge, and exchange atoms with fcc Al. They leave out what the glass itself gained, where undoing the defect shows a gain. An atom's spin or share is that in its Voronoi cell.", "charges_tried": ["+3", "+2", "+1"], "site": "5 of 6", "place_angstrom": [9.53, 2.21, 0.56], "the_host_cells_atoms_by_number_of_bonds_in_r2scan": {"Al": {"4": 36, "5": 11, "6": 1}, "N": {"3": 1, "4": 15}, "O": {"2": 4, "3": 42, "4": 2}}, "structure_before_relaxing_made_from_the_r2scan_host": {"lattice_angstrom": [[10.747, 0.063, -0.013], [0.063, 10.607, -0.083], [-0.013, -0.084, 10.771]], "positions_angstrom": {"Al1": [4.97, 9.15, 8.51], "Al2": [7.06, 2.81, 0.68], "Al3": [4.66, 8.44, 1.82], "Al4": [0.0, 4.82, 3.97], "Al5": [1.04, 0.52, 3.96], "Al6": [10.38, 3.43, 6.96], "Al7": [1.44, 8.41, 1.84], "Al8": [4.09, 1.99, 5.47], "Al9": [0.85, 1.63, 9.69], "Al10": [5.42, 4.84, 6.06], "Al11": [10.29, 10.41, 0.1], "Al12": [6.52, 3.32, 3.67], "Al13": [8.09, 8.86, 5.52], "Al14": [4.03, 7.39, 6.82], "Al15": [5.73, 10.06, 4.16], "Al16": [8.5, 2.11, 8.92], "Al17": [7.48, 10.3, 1.66], "Al18": [2.21, 3.86, 5.64], "Al19": [1.38, 2.98, 1.75], "Al20": [2.85, 3.93, 10.62], "Al21": [6.45, 6.98, 9.17], "Al22": [5.55, 5.58, 1.44], "Al23": [3.93, 1.57, 8.52], "Al24": [3.11, 9.58, 5.5], "Al25": [1.36, 7.62, 8.22], "Al26": [2.93, 4.55, 7.99], "Al27": [8.13, 5.8, 4.82], "Al28": [8.09, 5.38, 10.43], "Al29": [6.74, 0.98, 6.61], "Al30": [8.04, 4.92, 7.69], "Al31": [2.77, 5.56, 2.85], "Al32": [5.24, 0.34, 0.28], "Al33": [8.39, 7.1, 2.32], "Al34": [9.85, 7.68, 10.35], "Al35": [8.19, 9.63, 8.49], "Al36": [1.31, 1.1, 6.67], "Al37": [2.24, 10.04, 9.14], "Al38": [3.59, 6.93, 9.96], "Al39": [9.07, 2.25, 4.69], "Al40": [5.78, 6.73, 4.04], "Al41": [5.72, 4.04, 9.25], "Al42": [9.47, 7.08, 7.56], "Al43": [1.74, 6.68, 5.58], "Al44": [10.71, 9.27, 6.23], "Al45": [2.51, 0.35, 1.35], "Al46": [9.08, 4.17, 2.27], "Al47": [4.35, 2.81, 2.24], "Al48": [9.7, 10.02, 3.06], "N49": [9.24, 5.75, 3.33], "N50": [5.91, 3.66, 1.81], "N51": [2.95, 3.99, 1.75], "N52": [4.0, 3.32, 9.25], "N53": [6.61, 4.83, 4.68], "N54": [4.24, -0.02, 9.52], "N55": [9.12, 3.63, 8.21], "N56": [8.16, 6.39, 8.83], "N57": [1.42, 10.25, 5.49], "N58": [4.75, 7.25, 8.58], "N59": [3.85, 3.96, 6.37], "N60": [9.0, 8.8, 7.11], "N61": [6.22, 5.45, 10.39], "N62": [1.72, 5.2, 4.48], "N63": [1.32, 0.25, -0.03], "N64": [2.1, 1.23, 8.31], "O65": [7.52, 2.08, 5.53], "O66": [9.13, 9.28, 9.92], "O67": [1.01, 9.34, 7.9], "O68": [10.09, 1.07, 3.94], "O69": [2.93, 7.86, 5.21], "O70": [4.04, 9.2, 6.99], "O71": [0.74, 9.66, 2.88], "O72": [10.42, 1.7, 6.7], "O73": [3.06, 9.29, 1.68], "O74": [5.86, 9.45, 1.0], "O75": [5.13, 6.57, 5.79], "O76": [7.7, 0.71, 8.09], "O77": [1.78, 1.45, 2.58], "O78": [8.43, 8.83, 2.4], "O79": [6.71, 9.99, 5.69], "O80": [4.35, 7.02, 0.79], "O81": [6.93, 2.8, 9.66], "O82": [8.91, 5.81, 6.4], "O83": [6.84, 1.05, 0.6], "O84": [5.02, 1.48, 6.99], "O85": [0.05, 3.76, 2.51], "O86": [1.3, 4.02, 7.21], "O87": [2.51, 6.42, 7.27], "O88": [9.2, 0.27, 1.57], "O89": [2.66, 5.43, 9.67], "O90": [10.09, 3.72, 5.17], "O91": [0.35, 7.38, 6.38], "O92": [10.68, 6.99, 8.93], "O93": [6.71, 6.59, 2.32], "O94": [8.23, 2.95, 3.2], "O95": [8.49, 3.98, 0.65], "O96": [4.47, 5.87, 3.07], "O97": [2.22, 2.11, 5.33], "O98": [6.73, 0.32, 3.23], "O99": [5.18, 8.48, 3.53], "O100": [2.46, 8.22, 9.53], "O101": [0.21, 8.56, 0.61], "O102": [9.58, 9.32, 4.72], "O103": [4.84, 2.6, 3.97], "O104": [6.29, 4.57, 7.62], "O105": [1.75, 6.79, 2.25], "O106": [9.85, 1.3, 9.79], "O107": [1.32, 3.09, -0.06], "O108": [6.67, 8.85, 8.88], "O109": [7.43, 7.43, 4.73], "O110": [4.07, 1.28, 1.29], "O111": [8.97, 6.67, 0.65], "O112": [4.11, 0.18, 4.8], "Al113": [9.53, 2.21, 0.56]}}, "gap_in_hse06_ev": 4.52, "gap_in_r2scan_ev": 3.7, "levels": [{"charges": "+3/+2", "above_valence_edge_in_hse06_ev": 3.42, "below_conduction_edge_in_hse06_ev": 1.1, "above_valence_edge_in_r2scan_ev": 2.74, "notes_on_hse06": ["Here a carrier lies mainly on the film's atoms beyond the defect's first neighbours at charge +2, in a trap that the film has anyway or that the defect made, or the defect has moved."]}, {"charges": "+2/+1", "above_valence_edge_in_hse06_ev": 3.84, "below_conduction_edge_in_hse06_ev": 0.68, "above_valence_edge_in_r2scan_ev": 3.42, "notes_on_hse06": ["Here a carrier lies mainly on the film's atoms beyond the defect's first neighbours at charge +2, in a trap that the film has anyway or that the defect made, or the defect has moved."]}], "states_in_hse06": [{"charge": "+3", "unpaired_electrons": 0, "lowest_of_the_charges_tried_at_fermi_levels": "below 3.42 eV", "formation_energy_in_r2scan_ev": -6.64, "correction_included_in_hse06_ev": 2.22, "bonds_of_the_added_Al": "O at 1.82, O at 1.85, O at 1.91, O at 1.91, O at 1.97, O at 2.27 Å", "Al_atoms_that_moved_over_1.2_angstrom_and_may_have_moved_the_defect": 1, "unpaired_electrons_tried_in_either_method": [0], "starts": {"HSE06": 1, "r²SCAN": 9}, "largest_force_ev_per_angstrom": 0.032, "relaxed_positions_of_atoms_that_moved_over_0.15_angstrom": {"Al5": [0.78, 0.38, 3.91], "Al6": [10.46, 3.8, 7.29], "Al12": [6.39, 3.49, 3.49], "Al13": [8.09, 8.96, 5.33], "Al17": [7.31, 10.06, 1.51], "Al25": [1.53, 7.53, 8.44], "Al28": [8.29, 5.13, 10.23], "Al30": [8.0, 5.13, 7.68], "Al33": [8.35, 6.77, 2.08], "Al34": [9.69, 7.61, 10.23], "Al35": [8.24, 9.71, 8.36], "Al36": [1.35, 1.28, 6.7], "Al39": [9.53, 2.26, 5.47], "Al42": [9.53, 7.21, 7.42], "Al44": [10.95, 9.26, 6.46], "Al46": [9.07, 3.94, 2.29], "Al48": [9.71, 9.32, 2.46], "N49": [9.19, 5.58, 3.28], "N50": [5.79, 3.67, 1.69], "N55": [9.07, 3.89, 8.48], "N56": [8.24, 6.62, 8.78], "N57": [1.3, 10.38, 5.53], "N60": [9.12, 8.99, 6.89], "N61": [6.37, 5.46, 10.32], "O65": [7.86, 1.7, 5.4], "O66": [9.19, 9.32, 9.79], "O67": [1.23, 9.2, 7.94], "O68": [10.07, 1.42, 4.07], "O71": [0.66, 9.43, 2.98], "O72": [10.45, 1.99, 6.94], "O74": [5.7, 9.41, 0.95], "O77": [1.64, 1.31, 2.59], "O78": [8.24, 8.52, 1.9], "O85": [0.03, 3.61, 2.63], "O86": [1.4, 4.14, 7.34], "O88": [9.11, 0.19, 1.65], "O90": [10.16, 3.91, 5.43], "O91": [0.27, 7.42, 6.17], "O93": [6.69, 6.42, 2.34], "O94": [7.96, 2.66, 2.94], "O95": [8.52, 3.81, 0.65], "O97": [2.25, 2.22, 5.43], "O100": [2.5, 8.2, 9.76], "O101": [-0.09, 8.54, 0.83], "O102": [9.01, 9.8, 4.08], "O105": [1.75, 6.7, 2.13], "O108": [6.72, 8.96, 8.79], "O111": [9.12, 6.39, 0.52], "Al113": [8.34, 0.93, 3.65]}}, {"charge": "+2", "unpaired_electrons": 1, "carriers": "some trapped elsewhere in the film", "lowest_of_the_charges_tried_at_fermi_levels": "above 3.42 eV and below 3.84 eV", "formation_energy_in_r2scan_ev": -3.9, "correction_included_in_hse06_ev": 1.1, "bonds_of_the_added_Al": "O at 1.83, O at 1.85, O at 1.88, O at 1.91, O at 2.08, O at 2.09 Å", "Al_atoms_that_moved_over_1.2_angstrom_and_may_have_moved_the_defect": 1, "atoms_with_most_spin": [{"atom": "Al48", "spin": 0.34, "from_the_added_atom_angstrom": 2.8, "bonds": "O at 1.83, O at 1.83, O at 1.84, O at 1.92, O at 2.15 Å"}, {"atom": "Al33", "spin": 0.24, "from_the_added_atom_angstrom": 4.8, "bonds": "O at 1.77, O at 1.81, O at 1.82, N at 1.92 Å"}], "unpaired_electrons_tried_in_either_method": [1], "starts": {"HSE06": 2, "r²SCAN": 24}, "largest_force_ev_per_angstrom": 0.018, "relaxed_positions_of_atoms_that_moved_over_0.15_angstrom": {"Al5": [0.76, 0.37, 3.89], "Al6": [10.46, 3.76, 7.29], "Al12": [6.41, 3.46, 3.5], "Al13": [8.08, 8.93, 5.34], "Al17": [7.27, 10.07, 1.47], "Al25": [1.52, 7.53, 8.44], "Al28": [8.27, 5.17, 10.29], "Al30": [8.01, 5.11, 7.71], "Al33": [8.48, 6.85, 2.18], "Al34": [9.69, 7.62, 10.26], "Al35": [8.25, 9.71, 8.37], "Al36": [1.35, 1.25, 6.69], "Al39": [9.5, 2.23, 5.47], "Al42": [9.53, 7.2, 7.44], "Al44": [10.94, 9.25, 6.46], "Al46": [9.08, 3.91, 2.29], "Al48": [9.64, 9.13, 2.54], "N49": [9.17, 5.46, 3.33], "N50": [5.8, 3.67, 1.7], "N55": [9.08, 3.85, 8.46], "N56": [8.25, 6.6, 8.81], "N57": [1.3, 10.36, 5.52], "N60": [9.11, 8.98, 6.9], "N61": [6.37, 5.47, 10.34], "O65": [7.83, 1.71, 5.38], "O66": [9.19, 9.33, 9.79], "O67": [1.22, 9.21, 7.94], "O68": [10.07, 1.42, 4.07], "O71": [0.63, 9.46, 2.95], "O72": [10.45, 1.94, 6.94], "O74": [5.62, 9.45, 0.94], "O77": [1.65, 1.32, 2.6], "O78": [8.12, 8.55, 1.69], "O85": [0.04, 3.58, 2.62], "O86": [1.4, 4.13, 7.36], "O88": [9.11, 0.16, 1.74], "O90": [10.19, 3.87, 5.45], "O91": [0.27, 7.41, 6.2], "O93": [6.78, 6.4, 2.39], "O94": [7.95, 2.62, 2.87], "O95": [8.53, 3.81, 0.64], "O97": [2.26, 2.2, 5.45], "O100": [2.53, 8.21, 9.73], "O101": [-0.04, 8.56, 0.75], "O102": [8.95, 9.8, 4.1], "O105": [1.8, 6.7, 2.11], "O108": [6.72, 8.95, 8.78], "O111": [9.16, 6.39, 0.56], "Al113": [8.38, 0.88, 3.54]}}, {"charge": "+1", "unpaired_electrons": 0, "carriers": "on or beside the defect", "lowest_of_the_charges_tried_at_fermi_levels": "above 3.84 eV", "formation_energy_in_r2scan_ev": -0.49, "correction_included_in_hse06_ev": 0.41, "bonds_of_the_added_Al": "O at 1.81, O at 1.82, O at 1.93, O at 1.94, O at 2.04 Å", "Al_atoms_that_moved_over_1.2_angstrom_and_may_have_moved_the_defect": 1, "shortest_new_or_shortened_unbridged_contacts_between_the_films_cations": ["Al5–Al39 at 2.54 Å"], "other_minima": [{"uncorrected_energy_over_this_in_hse06_ev": 0.08, "unpaired_electrons": 0}], "unpaired_electrons_tried_in_either_method": [0, 2], "starts": {"HSE06": 2, "r²SCAN": 40}, "largest_force_ev_per_angstrom": 0.033, "relaxed_positions_of_atoms_that_moved_over_0.15_angstrom": {"Al5": [0.83, 0.44, 3.98], "Al6": [10.44, 3.68, 7.2], "Al7": [1.47, 8.38, 1.65], "Al9": [0.67, 1.62, 9.93], "Al11": [10.11, 10.47, 0.1], "Al12": [6.33, 3.43, 3.51], "Al13": [8.19, 8.95, 5.32], "Al17": [7.29, 10.06, 1.53], "Al23": [3.57, 1.56, 8.59], "Al24": [3.19, 9.83, 5.67], "Al25": [1.55, 7.47, 8.53], "Al28": [8.2, 5.15, 10.27], "Al29": [7.09, 1.06, 6.34], "Al30": [8.01, 5.09, 7.69], "Al33": [8.33, 6.8, 2.11], "Al34": [9.62, 7.6, 10.21], "Al35": [8.22, 9.71, 8.33], "Al36": [1.6, 1.3, 6.74], "Al37": [2.17, 10.06, 9.32], "Al39": [10.02, 2.09, 5.19], "Al42": [9.56, 7.19, 7.41], "Al44": [11.03, 9.29, 6.5], "Al46": [9.04, 3.96, 2.31], "Al48": [9.78, 9.3, 2.48], "N49": [9.2, 5.61, 3.28], "N50": [5.78, 3.66, 1.68], "N54": [4.09, -0.04, 9.52], "N55": [9.07, 3.81, 8.43], "N56": [8.22, 6.59, 8.79], "N57": [1.38, 10.37, 5.58], "N60": [9.17, 8.98, 6.92], "N63": [1.14, 0.15, 0.15], "N64": [1.76, 1.22, 8.6], "O65": [8.34, 1.57, 5.23], "O67": [1.32, 9.14, 7.98], "O68": [12.85, 2.38, 5.21], "O69": [2.96, 8.05, 5.31], "O70": [4.36, 9.22, 6.88], "O72": [10.6, 1.94, 6.85], "O74": [5.69, 9.41, 0.96], "O76": [7.82, 0.82, 7.97], "O78": [8.24, 8.54, 1.93], "O84": [5.82, 2.14, 6.15], "O85": [-0.01, 3.61, 2.67], "O86": [1.35, 4.18, 7.3], "O88": [9.08, 0.2, 1.74], "O90": [10.2, 3.88, 5.35], "O91": [0.28, 7.43, 6.17], "O93": [6.69, 6.41, 2.34], "O94": [7.95, 2.63, 2.87], "O97": [3.49, 1.09, 6.87], "O98": [6.81, 0.18, 3.18], "O100": [2.38, 8.16, 9.95], "O101": [-0.16, 8.52, 0.85], "O102": [9.15, 9.77, 4.08], "O103": [4.71, 2.67, 3.84], "O105": [1.78, 6.77, 2.06], "O106": [9.66, 1.35, 9.98], "O107": [1.18, 3.11, 0.07], "O111": [9.05, 6.41, 0.53], "O112": [4.13, 0.18, 4.62], "Al113": [8.44, 0.89, 3.55]}}]}